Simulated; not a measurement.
{"formula": "BaPdSnSb", "space_group": "Cmcm", "property": "relaxed structure and formation energy", "method": {"name": "r²SCAN+rVV10", "program": "dft"}, "notes": ["A learned potential took the relaxation's first steps, and DFT finished it. No distortion of lower symmetry was looked for, except any that an order of spins or orbitals brings, so the crystal may be unstable against one.", "The values with spin–orbit coupling rest on a further run, with no atom moved. All the others leave it out.", "The hull is built from a list of measured and predicted phases of these elements, in the same method. Most of those were relaxed by a learned potential and then loosely by DFT, which in a few left the potential's cell as it was.", "In our tests the cohesive energies of 22 transition metals missed by 0.4 eV per atom on average, and a compound carries its elements' errors in proportion.", "The states at the Fermi level are averaged over about 0.1 eV.", "Our list of phases has no other structure of this formula, so none was compared."], "structure": {"cell": {"a": 4.819, "b": 19.092, "c": 4.816}, "sites": [["Ba", "4c", 0, 0.1048, 0.25], ["Pd", "4c", 0, 0.3166, 0.25], ["Sn", "4c", 0, 0.749, 0.25], ["Sb", "4c", 0, 0.4549, 0.25]], "relaxed_in": "r²SCAN+rVV10", "before_relaxation": {"source": "a calculated one from the Open Quantum Materials Database", "space_group": "Cmcm", "cell": {"a": 4.877, "b": 19.201, "c": 4.888}, "sites": [["Ba", "4c", 0, 0.1049, 0.25], ["Pd", "4c", 0, 0.3173, 0.25], ["Sn", "4c", 0, 0.7488, 0.25], ["Sb", "4c", 0, 0.4556, 0.25]]}}, "values": {"formation_energy_eV_per_atom": -0.866, "energy_above_hull_meV_per_atom": 12, "cohesive_energy_eV_per_atom": 4.1, "band_gap_eV": 0.0, "states_at_fermi_level_per_eV_per_atom": 0.41, "unenhanced_sommerfeld_coefficient_mJ_per_K2_per_mol_of_atoms": 0.97, "density_g_per_cm3": 7.26, "volume_Å3_per_atom": 27.69, "magnetic_order": "none", "formation_energy_with_spin_orbit_eV_per_atom": -0.866, "band_gap_with_spin_orbit_eV": 0.0, "states_at_fermi_level_with_spin_orbit_per_eV_per_atom": 0.41, "dimensions_of_bonding": 3, "is_polar": false, "nearest_neighbours_Å": {"Pd–Sb": 2.64, "Pd–Sn": 2.71, "Ba–Sb": 3.59}, "neighbours": {"Ba": "6 Sb (4 at 3.59 and 2 at 3.74 Å), 4 Sn (2 at 3.66 and 2 at 3.69 Å) and 4 Pd at 3.72 Å", "Pd": "1 Sb at 2.64 Å, 4 Sn (2 at 2.71 and 2 at 2.73 Å) and 4 Ba at 3.72 Å", "Sn": "4 Pd (2 at 2.71 and 2 at 2.73 Å), 4 Sn at 3.41 Å and 4 Ba (2 at 3.66 and 2 at 3.69 Å)", "Sb": "1 Pd at 2.64 Å, 2 Sb at 2.96 Å and 6 Ba (4 at 3.59 and 2 at 3.74 Å)"}, "lowest_mixture_of_other_formulas": [{"formula": "PdSn", "space_group": "Pnma", "share_of_atoms": 0.5, "formation_energy_eV_per_atom": -0.533, "structure_is_from": "the Materials Project"}, {"formula": "Ba5Sb4", "space_group": "Cmce", "share_of_atoms": 0.281, "formation_energy_eV_per_atom": -1.316, "structure_is_from": "the Materials Project"}, {"formula": "Ba3Sb4", "space_group": "Fdd2", "share_of_atoms": 0.219, "formation_energy_eV_per_atom": -1.104, "structure_is_by_analogy": true}], "energy_above_that_mixture_meV_per_atom": 12}, "notes_on_the_results": {"notes": ["The formation energy is relative to bcc Ba, fcc Pd (ferromagnetic in r²SCAN+rVV10, unlike the real metal; the moments lower that metal by about 10 meV per Pd atom), grey Sn and rhombohedral Sb.", "No lower state came from starting with parallel or opposed spins."], "on_the_method": {"known_error": "On compounds with a large volume per atom in our tests, it missed measured formation enthalpies by 0.06 eV per atom and volumes by 1.7% on average. Its competing phases and elements may have used any of our builds. Put on one zero, their energies agreed within 0.13 meV per atom in nine of ten, but about one magnetic run in fifty ended in another state."}}, "run_times": {"relaxation_and_ground_state": ["The learned potential PET-MAD, first guess at the structure, which DFT may not use (8 atoms): 13 s on 4 vCPUs (Intel Xeon).", "r²SCAN+rVV10 single point, 8 runs (8 atoms): from 10 s (144 k-points, light settings) to 23 s (144 k-points, spin-polarised, light settings) on 4 vCPUs (AMD EPYC), summing to 2.1 min.", "r²SCAN+rVV10 single point, 4 runs (16 atoms, spin-polarised, light settings): from 10 s (72 k-points) to 18 s (96 k-points) on 16 vCPUs (AMD EPYC), summing to 54 s.", "r²SCAN+rVV10 relaxation (8 atoms, 160 k-points, 5 steps): 10 s on 16 vCPUs (AMD EPYC).", "r²SCAN+rVV10 single point with band energies (8 atoms, 196 k-points, bands at 200 k-points): 14 s on 16 vCPUs (AMD EPYC).", "r²SCAN+rVV10 single point with density of states (8 atoms, 100 k-points, 800-point k-mesh for the density of states): 14 s on 16 vCPUs (AMD EPYC).", "r²SCAN+rVV10+SOC single point with density of states (8 atoms, 100 k-points, 800-point k-mesh for the density of states): 31 s on 16 vCPUs (AMD EPYC).", "Together these used 42 vCPU-minutes."]}}